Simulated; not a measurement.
{"formula": "LaMgRh2Ga2", "space_group": "P-3m1", "property": "relaxed structure and formation energy", "method": {"name": "r²SCAN", "program": "dft", "known_error": "On alloys and other crystals with few anions or none in our tests, it missed measured formation enthalpies by 0.05 eV per atom and volumes by 1.5% on average. Its competing phases and elements may have used one too. Put on one zero, their energies agreed within 0.13 meV per atom in nine of ten, but about one magnetic run in fifty ended in another state."}, "notes": ["A learned potential took the relaxation's first steps, and DFT finished it. No distortion of lower symmetry was looked for, except any that an order of spins or orbitals brings, so the crystal may be unstable against one.", "The hull is built from a list of measured and predicted phases of these elements, in the same method. Most of those were relaxed by a learned potential and then loosely by DFT, which in a few left the potential's cell as it was.", "In our tests the cohesive energies of 22 transition metals missed by 0.4 eV per atom on average, and a compound carries its elements' errors in proportion.", "The states at the Fermi level are averaged over about 0.1 eV.", "The formation energy is relative to double hcp La, hcp Mg, fcc Rh and α-Ga.", "Our list of phases has no other structure of this formula, so none was compared."], "values": {"formation_energy_eV_per_atom": -0.773, "energy_above_hull_meV_per_atom": 1, "cohesive_energy_eV_per_atom": 4.47, "band_gap_eV": 0.0, "states_at_fermi_level_per_eV_per_atom": 0.38, "unenhanced_sommerfeld_coefficient_mJ_per_K2_per_mol_of_atoms": 0.9, "density_g_per_cm3": 7.39, "volume_Å3_per_atom": 19.04, "magnetic_order": "none", "dimensions_of_bonding": 3, "is_polar": false, "nearest_neighbours_Å": {"Rh–Ga": 2.53, "Mg–Rh": 2.73, "La–Ga": 3.24}, "neighbours": {"La": "6 Ga at 3.24 Å, 6 Rh at 3.49 Å and 2 Mg at 3.52 Å", "Mg": "6 Rh at 2.73 Å, 6 Ga at 2.90 Å and 2 La at 3.52 Å", "Rh": "4 Ga (3 at 2.53 and 1 at 2.54 Å), 3 Mg at 2.73 Å, 3 Rh at 3.31 Å and 3 La at 3.49 Å", "Ga": "4 Rh (3 at 2.53 and 1 at 2.54 Å), 3 Mg at 2.90 Å and 3 La at 3.24 Å"}, "shortest_distances_of_other_pairs_Å": {"Ga–Ga": 3.84}, "lowest_mixture_of_other_formulas": [{"formula": "LaRh2Ga2", "space_group": "I4/mmm", "share_of_atoms": 0.417, "formation_energy_eV_per_atom": -0.9, "structure_is_from": "OQMD"}, {"formula": "Mg3Rh2Ga", "space_group": "Fd-3m", "share_of_atoms": 0.333, "formation_energy_eV_per_atom": -0.551, "structure_is_by_analogy": true}, {"formula": "LaRhGa", "space_group": "Pnma", "share_of_atoms": 0.167, "formation_energy_eV_per_atom": -0.883, "structure_is_by_analogy": true}, {"formula": "LaGa2", "space_group": "P6/mmm", "share_of_atoms": 0.083, "formation_energy_eV_per_atom": -0.819, "structure_is_from": "the Materials Project"}], "energy_above_that_mixture_meV_per_atom": 1}, "structure": {"cell": {"a": 4.331, "c": 7.032}, "sites": [["La", "1a", 0, 0, 0], ["Mg", "1b", 0, 0, 0.5], ["Rh", "2d", "1/3", "2/3", 0.3458], ["Ga", "2d", "1/3", "2/3", 0.7075]], "relaxed_in": "r²SCAN", "before_relaxation": {"source": "a calculated one from the Alexandria database", "space_group": "P-3m1", "cell": {"a": 4.377, "c": 6.971}, "sites": [["La", "1a", 0, 0, 0], ["Mg", "1b", 0, 0, 0.5], ["Rh", "2d", "1/3", "2/3", 0.3416], ["Ga", "2d", "1/3", "2/3", 0.7119]]}}, "notes_on_the_results": {"notes": ["No lower state came from starting with parallel or opposed spins."]}, "run_times": {"relaxation_and_ground_state": ["The learned potential PET-MAD, first guess at the structure, which DFT may not use (6 atoms): 12 s on 4 vCPUs (AMD EPYC).", "r²SCAN single point, 11 runs: from 7 s (6 atoms, 320 k-points, light settings) to 16 s (12 atoms, 192 k-points, spin-polarised, light settings) on 4 vCPUs (AMD EPYC), summing to 2.3 min.", "r²SCAN single point, 2 runs (12 atoms, spin-polarised, light settings): 11 s (256 k-points) and 11 s (160 k-points) on 16 vCPUs (AMD EPYC).", "r²SCAN relaxation (6 atoms, 450 k-points, 5 steps): 17 s on 4 vCPUs (AMD EPYC).", "r²SCAN single point with band energies (6 atoms, 450 k-points, bands at 254 k-points): 25 s on 4 vCPUs (AMD EPYC).", "Together these used 19 vCPU-minutes."]}}